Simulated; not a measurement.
{"formula": "(H3O)UVO6", "space_group": "P2_1/c", "property": "relaxed structure and formation energy", "method": {"name": "r²SCAN+rVV10", "program": "dft", "known_error": "On compounds of Pa to Cm in our tests, with or without rVV10, it missed over 50 measured formation enthalpies by 0.07 to 0.08 eV per atom and 147 volumes by 2.2% on average."}, "notes": ["The values with spin–orbit coupling rest on a further run, with no atom moved. All the others leave it out. With Pa to Cm we haven't tested the coupling's effect on the formation energy against measurement, and it can differ much between functionals and between programs.", "The hull is built from a list of measured and predicted phases of these elements, in the same method. Most of those were relaxed by a learned potential and then loosely by DFT, which in a few left the potential's cell as it was.", "In our tests the cohesive energies of 22 transition metals missed by 0.4 eV per atom on average, and a compound carries its elements' errors in proportion.", "In our tests the cohesive energies of Th to Cm missed by up to 1 eV per atom.", "The formation energy leaves out zero-point energy, which matters with so much hydrogen.", "A label such as O1 counts that element's sites, in the structure's order.", "Our list of phases has no other structure of this formula, so none was compared.", "Uranium has no stable isotope, so this crystal is radioactive.", "Where empty 5f levels set the gap, that in r²SCAN+rVV10 can be far narrower than a hybrid functional's, and we haven't tested it against measurement.", "With spin–orbit coupling a gap in r²SCAN+rVV10 is usually too narrow, so it needn't be nearer the real one than the gap without."], "caution": "Some of these results are doubtful; see the notes after them.", "structure": {"cell": {"a": 6.72, "b": 8.191, "c": 10.432, "beta": 108.19}, "sites": [["U", "4e", 0.0191, 0.0232, 0.3222], ["V", "4e", 0.1338, 0.6423, 0.5581], ["O", "4e", 0.0358, 0.06, 0.1091], ["O", "4e", 0.0593, 0.6526, 0.0015], ["O", "4e", 0.1403, 0.7091, 0.7323], ["O", "4e", 0.245, 0.0551, 0.7424], ["O", "4e", 0.2849, 0.0976, 0.3928], ["O", "4e", 0.3696, 0.622, 0.5627], ["O", "4e", 0.471, 0.236, 0.6401], ["H", "4e", 0.3688, 0.7282, 0.8115], ["H", "4e", 0.3926, 0.1657, 0.6878], ["H", "4e", 0.4335, 0.1995, 0.5451]], "relaxed_in": "r²SCAN+rVV10", "before_relaxation": {"source": "a calculated one from the Materials Project", "space_group": "P2_1/c", "cell": {"a": 6.966, "b": 8.296, "c": 10.588, "beta": 109.43}, "sites": [["U", "4e", 0.0157, 0.0174, 0.3236], ["V", "4e", 0.131, 0.6428, 0.5617], ["O", "4e", 0.0274, 0.0555, 0.1108], ["O", "4e", 0.0568, 0.6516, 0.0034], ["O", "4e", 0.1432, 0.7128, 0.7368], ["O", "4e", 0.2421, 0.0657, 0.7394], ["O", "4e", 0.2759, 0.0965, 0.3979], ["O", "4e", 0.3658, 0.6239, 0.5708], ["O", "4e", 0.4739, 0.248, 0.6377], ["H", "4e", 0.3669, 0.7369, 0.815], ["H", "4e", 0.3986, 0.1875, 0.6898], ["H", "4e", 0.4268, 0.204, 0.5441]]}}, "values": {"formation_energy_eV_per_atom": -2.204, "energy_above_hull_meV_per_atom": 12, "cohesive_energy_eV_per_atom": 5.36, "band_gap_eV": 2.42, "gap_is_direct": true, "least_direct_gap_eV": 2.42, "density_g_per_cm3": 4.92, "volume_Å3_per_atom": 11.36, "magnetic_order": "none", "formation_energy_with_spin_orbit_eV_per_atom": -2.216, "band_gap_with_spin_orbit_eV": 2.1, "least_direct_gap_with_spin_orbit_eV": 2.1, "dimensions_of_bonding": 2, "is_polar": false, "nearest_neighbours_Å": {"O–H": 0.99, "V–O": 1.58, "U–O": 1.81}, "neighbours": {"U": "7 O (2 at 1.81 and 5 at 2.28 to 2.43 Å, the nearest two 178° apart) [distorted UO₇ pentagonal bipyramid]", "V": "5 O (1 at 1.58 and 4 at 1.80 to 1.92 Å) [VO₅ square pyramid]", "O1": "2 V at 1.89 and 1.92 Å (102° apart) and 1 U at 2.28 Å", "O2": "1 V at 1.80 Å and 2 U at 2.31 and 2.32 Å", "O3": "1 H at 1.51 Å (bonded to another atom), 1 V at 1.89 Å and 2 U at 2.37 and 2.43 Å", "O4": "1 H at 1.58 Å (bonded to another atom) and 1 U at 1.81 Å", "O5": "1 H at 1.80 Å (bonded to another atom) and 1 U at 1.81 Å", "O6": "1 V at 1.58 Å", "O7": "3 H (1 at 0.99, 1 at 1.01 and 1 at 1.04 Å)", "H1 and H2": "1 O at 1.01 to 1.04 Å, facing 1 O at 1.51 to 1.58 Å (O–H···O 172 to 175°)", "H3": "1 O at 0.99 Å, facing 1 O at 1.80 Å (O–H···O 157°)"}, "shortest_distances_of_other_pairs_Å": {"V–V": 2.96, "U–V": 3.31, "U–U": 3.82}, "lowest_mixture_of_other_formulas": [{"formula": "UV2O8", "space_group": "Pnma", "share_of_atoms": 0.458, "formation_energy_eV_per_atom": -2.778, "structure_is_from": "the Materials Project"}, {"formula": "UO2(OH)2", "space_group": "Cmce", "share_of_atoms": 0.292, "formation_energy_eV_per_atom": -2.317, "structure_is_from": "the Materials Project"}, {"formula": "H2O", "space_group": "R-3", "share_of_atoms": 0.25, "formation_energy_eV_per_atom": -1.067, "structure_is_from": "the Materials Project"}], "energy_above_that_mixture_meV_per_atom": 12}, "notes_on_the_results": {"notes": ["DFT reaches this structure both by itself and after a learned potential has taken the relaxation's first steps. No distortion of lower symmetry was looked for, except any that an order of spins or orbitals brings, so the crystal may be unstable against one.", "Through its 7 O, U shares edges with 1 U and 2 V, and corners with 2 U and 2 V. Through its 5 O, V shares edges with 2 U and 1 V, and corners with 2 U.", "The strongest bonds, judged by their lengths, form layers and separate H₃O groups, and the shortest contact between those is O–H at 1.51 Å. Between atoms other than H it is O–O at 2.54 Å.", "The formation energy is relative to α-U, bcc V, O₂ molecules and H₂ molecules.", "The relaxed crystal is itself among the listed phases, one from the Materials Project, and the Materials Project or the COD lists a sample in its space group.", "No moments survive from a start with parallel spins.", "The band gap is direct, at Γ. The conduction bands are as low at the zone-boundary point k = (0.5, 0, 0), to within 0.01 eV. Here k is in the reciprocal axes of the conventional cell.", "Its band edges weren't searched for again with spin–orbit coupling, so its gap with that may be too wide."]}, "run_times": {"relaxation_and_ground_state": ["The learned potential PET-OMat, first guess at the structure, which DFT may not use (48 atoms): 21 s on 4 vCPUs (AMD EPYC).", "r²SCAN+rVV10 single point (48 atoms, 24 k-points, spin-polarised): 7 s on one H100 GPU.", "r²SCAN+rVV10 single point (48 atoms, 24 k-points, spin-polarised): 2.2 min on 4 vCPUs (AMD EPYC 9R45).", "r²SCAN+rVV10 single point (48 atoms, 12 k-points): 20 s on 16 vCPUs (AMD EPYC).", "r²SCAN+rVV10 relaxation (48 atoms, 24 k-points, 17 steps): 39 s on one H100 GPU.", "r²SCAN+rVV10 relaxation, 2 runs (48 atoms, 12 k-points): 3.1 min (3 steps) and 4.2 min (10 steps) on 4 vCPUs.", "r²SCAN+rVV10 relaxation (48 atoms, 72 k-points, 2 steps): 45 s on 16 vCPUs (AMD EPYC).", "r²SCAN+rVV10 single point with band energies (48 atoms, 24 k-points, bands at 51 k-points): 36 s on 16 vCPUs (AMD EPYC).", "r²SCAN+rVV10 single point with band energies (48 atoms, 24 k-points, bands at 20 k-points): 82 s on 4 vCPUs (Intel Xeon 6975P-C).", "r²SCAN+rVV10+SOC single point with band energies (48 atoms, 12 k-points, bands at 13 k-points): 3.6 min on 16 vCPUs (AMD EPYC).", "Together these used 2.1 vCPU-hours and 46 s of an H100."]}}